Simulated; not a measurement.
{"formula": "SiS2", "space_group": "Ibam", "property": "point defect", "of": {"defect": "Si vacancy"}, "method": {"name": "r²SCAN+rVV10 supercell at one k-point, searched from several starting structures in PBEsol, corrected for its size, and set against HSE06's band edges", "program": "VASP 6.6.1, with our DFT code for the band edges and the permittivity, and pydefect 0.10.1 for the correction", "known_error": "This sort of defect wasn't checked systematically, but donors' levels deeper than 0.1 eV were 0.4 eV from measured ones on average, and anion vacancies' 0.6 eV; formation energies were 0.5 eV off for Schottky and Frenkel pairs, nearly all in halides, and a like calculation of neutral oxygen vacancies was 0.8 eV off."}, "notes": ["Charges from +2 to −4 were calculated, in a supercell of 48 atoms whose images lie 11.0 Å apart. There, at one mean-value k-point, away from Γ, VASP relaxed 38 defect structures with PBEsol, and then, with r²SCAN+rVV10, the best at each charge that the defect held. A relaxation stops, often at its first step in the second functional, once it is predicted to gain under 4 meV more in the first or 8 meV in the second, and that gain is counted. One that runs out of steps may have up to 50 meV left. The size correction (after Kumagai and Oba) uses a static permittivity of 3.7 to 7.7 by axis.", "The remaining notes are on the crystal's structure and ground state.", "The crystal lies 7 meV per atom above another structure of this formula, one from the Materials Project in space group P2_1/c, whose strongest bonds, judged by their lengths, form layers.", "A real form can lie above another if it is made at high pressure or temperature. DFT can also misrank two forms, as r²SCAN puts rutile above anatase, and hcp Co above bcc.", "The gap in r²SCAN+rVV10 is typically 20 to 30% too narrow, by our tests."], "caution": "Some of these results are doubtful; see the notes after them.", "values": {"stable_charges": null, "transition_levels": null, "formation_energy_with_fermi_level_at_valence_band_top_eV": null, "formation_energy_with_fermi_level_in_mid_gap_eV": null}, "structure": {"cell": {"a": 5.537, "b": 9.543, "c": 5.524}, "sites": [["Si", "4a", 0, 0, 0.25], ["S", "8j", 0.211, 0.1184, 0]], "relaxed_in": "r²SCAN+rVV10", "starting_structure": "a measured one from the Crystallography Open Database"}, "ground_state": {"method": "r²SCAN+rVV10", "program": "our DFT code", "energy_above_hull_meV_per_atom": 7, "magnetic_order": "none"}, "notes_on_the_results": {"notes": ["The band edges are HSE06's, by our DFT code, 3.8 eV apart. Aligned by the mean electrostatic potential, HSE06's valence-band top lies 0.45 eV below r²SCAN+rVV10's, and its conduction-band bottom 0.29 eV above r²SCAN+rVV10's, whose gap is 3.10 eV with the supercell's settings. Unless it is said below, a deep level stays put while those edges move, so its depth changes by that edge's shift.", "The defect's levels aren't settled, since at a charge of +2, −2 and −3 the whole cell rearranged. Started from the same rearrangement, the perfect supercell gains nothing that matters in PBEsol, so the rearrangement is the defect's own, and reaches too far for this cell.", "The study goes on without counting those runs of the defect, so none of the numbers below is settled. That leaves no calculated state at a charge of +2, though one there may be stable. It may lie far lower, so any formation energy below may be far too high, and any charge beyond those that were calculated is a guess. As the Fermi level rises through the gap, the defect's charge goes from +1 to 0, then −1, then −2. (+1/0) lies 0.54 eV above the valence-band top and 3.30 eV below the conduction-band bottom. (0/−1) isn't settled: it comes out 1.87 eV above the valence-band top and 1.97 eV below the conduction-band bottom, but would move towards the trapped hole's level by as much as that one is too deep. The crossing (0/−2) doesn't depend on that, and lies 2.62 eV above the valence-band top. (−1/−2) lies 3.36 eV above the valence-band top and 0.48 eV below the conduction-band bottom: its hole traps itself on a pair of S that were 3.65 Å apart. That comes from the closed shell's own orbital, counted from the band edge, which avoids the self-interaction that spreads such a carrier. This level moves with that edge, so HSE06's shift is no part of its depth.", "At a charge of −2, its 4 nearest S (at first 2.13 Å away) move by up to 0.3 Å outwards and 0.5 Å inwards, and two S have formed a bond of 2.16 Å. At a charge of 0, one S atom nearby moves 1.7 Å, into the empty site, and then has 2 S at 2.07 to 2.15 Å and 1 Si at 2.35 Å. At a charge of +1, with one unpaired electron and 64% of the atoms' spin on one S, one S atom nearby moves 1.6 Å, into the empty site, and then has 2 S at 2.07 to 2.13 Å. At a charge of −1 the defect has the trapped hole. It is shared by two S, which close from 3.65 to 3.49 Å and hold 50% and 25% of its orbital. Farther out, two S at 3.44 to 3.49 Å move most, by 0.47 Å.", "Formation energy, not settled: 2.96 eV with the Fermi level in mid-gap (2.47 eV at the valence-band top and 0.56 eV at the conduction-band bottom), under the conditions of growth that favour the defect most, with a chemical potential, counted from the element at 0 K, of −2.24 eV for Si, in equilibrium with elemental S. Under the conditions that favour it least, it costs 2.24 eV more.", "At a charge of +1 the defect can capture an electron from the conduction-band bottom, which frees 3.30 eV. Its luminescence isn't settled, since its levels aren't, so these numbers are only for information. The atoms then move, by 4.1 amu^½ Å in mass-weighted distance, and give 0.61 eV to phonons, so the emission peaks at 2.69 eV. Of that relaxation, 0.10 eV is the correction for the cell's size, mostly for the ions' polarisation beyond it. The motion and its forces are only those within the cell. By the forces that set off that motion, the phonons' mean energy is 36 meV, and so the Huang–Rhys factor is 17. That makes the band 0.35 eV wide at half its height in the cold, and 0.45 eV at 300 K. The two states' parabolas cross 3.0 eV up, which is the classical barrier to capture without light. Any error in HSE06's gap passes into these energies.", "At a charge of +2, 0, −2 and −3 at least one starting structure didn't settle, or rearranged the whole cell, and is left out. At a charge of −2 or above, the vacancy's holes can bond the anions around it in many ways. So further starting structures brought those anions together, or moved one towards the empty site. The most promising new structures, if any, were also relaxed in r²SCAN+rVV10, and count where it finds them clearly lower. A still lower one isn't ruled out.", "These further numbers aren't settled. States at a charge of +2, −2 and −3 aren't counted, since the whole cell rearranged. If they are counted, then by r²SCAN+rVV10's own states, at +2, +1, 0, −1, −2, −3 and −4, without the trapped one, (−1/−2) lies 1.66 eV below the conduction-band bottom, the uncounted state at a charge of +2 misses being stable by 0.36 eV and the uncounted state at a charge of −3 misses being stable by 0.80 eV.", "At a charge of 0 it has in effect become S on Si's site beside a vacancy of S. No barrier to that change was calculated, so a plain vacancy may persist, with other levels. Only the nearest neighbours are listed, so longer bonds may be left out."]}, "run_times": {"this_property": ["Our DFT code, r²SCAN single point, 2 runs (6 atoms): 6 s (72 k-points) and 8 s (245 k-points) on 4 vCPUs (AMD EPYC).", "Our DFT code, r²SCAN single point with band energies, 3 runs (6 atoms): from 6 s (72 k-points, bands at 18 k-points) to 11 s (72 k-points, bands at 97 k-points) on 4 vCPUs (AMD EPYC), summing to 24 s.", "Our DFT code, HSE06 single point with band energies (6 atoms, 32 k-points, bands at 2 k-points): 6 s on 16 vCPUs (AMD EPYC).", "Our DFT code, r²SCAN DFPT Γ-point phonons, permittivity and Born charges with their ground state (6 atoms, 72 k-points, further k-points of its own for the field's response): 10 s on 16 vCPUs (AMD EPYC).", "pydefect, finite-size charge corrections, 46 runs: 2 to 3 s each on 4 vCPUs, summing to 2.0 min.", "Its runs, timed or not, include those on the perfect crystal, and any on an element, but not those behind its hull of competing phases."]}}